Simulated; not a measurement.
{"formula": "LaN", "space_group": "F-43m", "property": "spin–orbit splittings at the band edges", "method": {"name": "r²SCAN with spin–orbit coupling", "program": "dft", "known_error": "In our tests on 11 semiconductors with no atom heavier than tellurium, r²SCAN's split-off energies were typically 5% under the measured ones (in Carrier and Wei, arXiv:cond-mat/0403409), while its gaps are usually too narrow, and its spin splittings have had only one test against measurement (Sakano et al., arXiv:1205.3005)."}, "notes": ["The bands, and so the gap, were made self-consistent with spin–orbit coupling, with no atom moved.", "The remaining notes are on the crystal's structure and ground state.", "The gap in r²SCAN is typically 20 to 30% too narrow, by our tests."], "caution": "The crystal's structure or ground state is in some doubt; see the notes after the results.", "structure": {"cell": {"a": 5.605}, "sites": [["La", "4a", 0, 0, 0], ["N", "4c", 0.25, 0.25, 0.25]], "relaxed_in": "r²SCAN", "starting_structure": "a calculated one from the Open Quantum Materials Database"}, "values": {"r²SCAN_gap_without_the_coupling_eV": 1.51, "r²SCAN_gap_with_the_coupling_eV": 1.43, "valence_top_at": "X", "conduction_bottom_at": "Γ", "valence_spin_splitting_meV": 0, "valence_spin_splitting_coefficient_α_eV_Å": "under 0.05", "conduction_spin_splitting_meV": 0, "conduction_spin_splitting_coefficient_α_eV_Å": "under 0.05"}, "ground_state": {"method": "r²SCAN", "program": "dft", "energy_above_hull_meV_per_atom": 93, "magnetic_order": "none"}, "notes_on_the_results": {"notes": ["Without the coupling, neither edge is a threefold level that lies clear of the other bands, so no split-off energy is given.", "Spins at the valence edge: the band's two branches lie within 1 meV of each other. Near X they have no splitting that is linear in k, or one with a coefficient under 0.05 eV Å. The fit gives about 0.016, which is too small to be resolved here.", "Spins at the conduction edge: the band's two branches lie within 1 meV of each other. Near Γ they have no splitting that is linear in k, or one with a coefficient under 0.05 eV Å.", "The remaining notes are on the crystal's structure and ground state.", "The crystal lies 93 meV per atom above another structure of this formula, one from our own calculations in space group I4mm.", "Another structure of this formula, a measured one (COD 1537959) in space group Fm-3m, lies 81 meV per atom below the crystal."]}, "run_times": {"this_property": ["r²SCAN+SOC single point with band energies (2 atoms, 6×6×6 k-mesh, with a search for the band edges over many further k-points): 7 s on 4 vCPUs (Intel Xeon)."]}}